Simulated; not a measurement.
{"formula": "CsBiS2", "space_group": "R-3m", "property": "effective masses", "method": {"name": "r²SCAN+rVV10 without spin–orbit coupling or phonons, as the bare bands' conductivity masses, averaged over each edge's carriers at 300 K", "program": "The DFT code and BoltzTraP2 26.3.1", "known_error": "Without spin–orbit coupling, masses in compounds of Tl, Pb, Bi, Po or At can be far off, and in our tests on two lead chalcogenides were about four times the measured ones or more."}, "notes": ["A carrier's mass is the harmonic mean over directions.", "The distance to the next band is the least at one k-point, among the states within 0.1 eV of the edge.", "Spin–orbit coupling on its heavy atoms can change the masses markedly.", "Coordinates of k are in the reciprocal axes of the conventional cell.", "The remaining notes are on the crystal's structure and ground state.", "Without spin–orbit coupling, the gap in r²SCAN+rVV10 of a compound of Pb, Bi or Po can be far wider than the real one, as it is in PbTe and Bi₂Te₃.", "With spin–orbit coupling a gap in r²SCAN+rVV10 is usually too narrow, so it needn't be nearer the real one than the gap without."], "structure": {"cell": {"a": 4.153, "c": 24.18}, "sites": [["Cs", "3a", 0, 0, 0], ["Bi", "3b", 0, 0, 0.5], ["S", "6c", 0, 0, 0.2307]], "relaxed_in": "r²SCAN+rVV10", "starting_structure": "a calculated one from the Alexandria database"}, "values": {"electron_mass_mₑ": 0.28, "electron_masses_by_direction_mₑ": {"in the ab plane": 0.2, "along c": 1.7}, "electron_density_of_states_mass_mₑ": 0.38, "effective_density_of_conduction_states_at_300_K_per_cm3": 5.8e+18, "conduction_bottom_at": "zone-boundary point k = (0, 0, 1.5)", "distance_to_the_next_conduction_band_eV": 1.38, "hole_mass_mₑ": 1.1, "hole_masses_by_direction_mₑ": {"in the ab plane": 0.9, "along c": 1.8}, "hole_density_of_states_mass_mₑ": 4.9, "effective_density_of_valence_states_at_300_K_per_cm3": 2.7e+20, "valence_top_at": "near k = (0.24, 0.24, 1.5)", "distance_to_the_next_valence_band_eV": 0.65}, "ground_state": {"method": "r²SCAN+rVV10", "program": "dft", "energy_above_hull_meV_per_atom": 0, "magnetic_order": "none"}, "notes_on_the_results": {"notes": ["The remaining notes are on the crystal's structure and ground state.", "An estimate puts this formula's other structure higher. It rests on a stored DFT result in the DFT code's r²SCAN, shifted by a fit to the scale of the DFT code's r²SCAN+rVV10. Only the shift depends on a structure that a learned potential relaxed."]}, "run_times": {"this_property": ["r²SCAN+rVV10 single point with band energies, 7 runs (4 atoms, 100 k-points): from 5 s (bands at 1 k-point) to 20 s (bands at 320 k-points) on 4 vCPUs (Intel Xeon), summing to 87 s.", "BoltzTraP2, band interpolation and Boltzmann transport (4 atoms, 2 bands, 814 irreducible k-points): 45 s on 4 vCPUs (AMD EPYC).", "Together these used 8.8 vCPU-minutes."]}}